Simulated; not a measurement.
{"formula": "SbSI", "space_group": "Pnma", "property": "Bader charges", "method": {"name": "r²SCAN+rVV10, with Bader's analysis of the density", "program": "our DFT code", "known_error": "In our tests on over 100 crystals, our DFT code's and VASP's mean charges of an element differed by 0.01 e in the median, and by about 0.3 e at most, in perchlorates, where our DFT code's match a calculation with all the electrons."}, "notes": ["A Bader charge is not an oxidation state: in a salt it's usually smaller, and in an alloy it also counts how the atoms share the space.", "Our own script averages the atoms' charges, and gives any maximum of the density on a bond between two like atoms of a non-metal or metalloid to those atoms.", "The values leave out spin–orbit coupling.", "The remaining notes are on the crystal's structure and ground state.", "The gap in r²SCAN+rVV10 is typically 20 to 30% too narrow, by our tests.", "With spin–orbit coupling a gap in r²SCAN+rVV10 is usually too narrow, so it needn't be nearer the real one than the gap without."], "structure": {"cell": {"a": 10.133, "b": 4.073, "c": 9.502}, "sites": [["Sb", "4c", 0.1377, 0.25, 0.0814], ["S", "4c", 0.0247, 0.25, 0.8486], ["I", "4c", 0.1668, 0.25, 0.4488]], "relaxed_in": "r²SCAN+rVV10", "starting_structure": "a calculated one from the Materials Project"}, "values": {"mean_charges_e": {"Sb": 1.21, "S": -0.81, "I": -0.4}, "mean_basin_volumes_Å3": {"Sb": 23.8, "S": 29.8, "I": 44.4}}, "ground_state": {"method": "r²SCAN+rVV10", "program": "our DFT code", "energy_above_hull_meV_per_atom": 37, "magnetic_order": "none"}, "notes_on_the_results": {"notes": ["The remaining notes are on the crystal's structure and ground state.", "The crystal lies 37 meV per atom above another structure of this formula, a measured one (COD 1537520) in space group Pnma too, whose strongest bonds, judged by their lengths, form chains."]}, "run_times": {"this_property": ["Our DFT code, r²SCAN+rVV10 single point with Bader charges (12 atoms, 108 k-points): 43 s on 4 vCPUs (AMD EPYC)."]}}